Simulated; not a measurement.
{"formula": "CuZn", "space_group": "Pm-3m", "property": "relaxed structure and ground state", "method": {"name": "B3LYP", "program": "dft", "in_general": "The crystal is relaxed with density functional theory in a plane-wave PAW code, using B3LYP, a hybrid functional that was fitted to molecules, with a fifth of exact exchange, with spin. DFT starts from a learned potential's guess (PET-MAD or PET-OMat) where that lies near the starting structure, and from the starting structure too where the guess goes far. A few collinear magnetic orders are tried wherever a moment survives, and the relaxation keeps the starting symmetry unless such an order lowers it. All this is at 0 K, for perfectly ordered crystals, without zero-point energy, spin–orbit coupling, a Hubbard U or long-range dispersion forces. Here r²SCAN relaxes each crystal first and searches its magnetic orders. B3LYP then relaxes it again on a coarser k-mesh, and its energy is corrected to the usual mesh by the change that r²SCAN shows between the two. In HSE06, where we tested it, that leaves an error of about 2 meV per atom in an insulator, and up to 20 in a metal. Where both functionals give a crystal no moments and a gap of over 0.15 eV, and r²SCAN shows that the coarser mesh displaces its structure, that is corrected in the same way."}, "notes": ["B3LYP began from r²SCAN's result, and ran on a coarser k-mesh. Its energy is corrected to the usual mesh by the change that r²SCAN shows between the two, which in a metal leaves it uncertain by 5 to 20 meV per atom."], "values": {"volume_Å3_per_atom": 13.63, "density_g_per_cm3": 7.86, "formation_energy_eV_per_atom": -0.077, "band_gap_eV": 0.0, "magnetic_order": "none"}, "structure": {"cell": {"a": 3.009}, "sites": [["Cu", "1a", 0, 0, 0], ["Zn", "1b", 0.5, 0.5, 0.5]], "relaxed_in": "B3LYP", "starting_structure": "a measured one from the Crystallography Open Database", "before_relaxation": {"space_group": "Pm-3m", "cell": {"a": 2.945}, "sites": [["Cu", "1a", 0, 0, 0], ["Zn", "1b", 0.5, 0.5, 0.5]]}}, "measured": ["Measured at an unlisted temperature: a = 2.945 Å (Wyckoff, Crystal Structures, volume 1, 1963; COD 9008814). The relaxed volume is 6.7% larger."], "notes_on_the_results": {"notes": ["Relaxed CuZn: space group Pm-3m, 2 atoms in the primitive cell, 13.63 Å³ per atom, 7.86 g/cm³", "Neighbours: Cu has 8 Zn at 2.61 Å and 6 Cu at 3.01 Å. Zn has 8 Cu at 2.61 Å and 6 Zn at 3.01 Å.", "Formation energy: −0.077 eV per atom, from fcc Cu (space group Fm-3m) and hcp Zn (space group P6_3/mmc).", "Magnetism: no moments. No lower state with moments came from a search in r²SCAN.", "r²SCAN had relaxed the crystal to 12.43 Å³ per atom.", "Band gap (B3LYP): none, so it is a metal."]}, "run_times": {"this_calculation": ["r²SCAN single point, 6 runs (2 atoms): from 1 s (2,000 k-points, light settings) to 8 s (2,000 k-points, spin-polarised, light settings) on 4 vCPUs, summing to 29 s.", "r²SCAN relaxation, 2 runs (2 atoms, 4 steps): 6 s (3,456 k-points) and 10 s (8,788 k-points) on 4 vCPUs (AMD EPYC).", "B3LYP relaxation (2 atoms, 2,048 k-points, 7 steps): 2.8 min on 16 vCPUs (AMD EPYC).", "Together these used 48 vCPU-minutes."]}}